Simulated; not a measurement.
{"formula": "La3FeAlS7", "space_group": "P6_3", "property": "band gap", "method": {"name": "HSE06, without phonons or spin–orbit coupling", "program": "dft", "known_error": "In our tests on 44 magnetic insulators of 3d metals, HSE06 missed the measured gap, mostly an edge of absorption, by 0.7 eV on average, and was usually too wide."}, "notes": ["HSE06 can open a false gap in a magnetic chalcogenide, pnictide or intermetallic compound of V, Cr, Fe, Co or Ni that is really a metal, or make a real gap far too wide: in one of our tests three times the measured one.", "Excitations within a partly filled d shell can absorb light far below this gap.", "The remaining notes are on the crystal's structure and ground state.", "r²SCAN can choose the wrong magnetic order, or give one to a crystal that really has none."], "caution": "The crystal's structure or ground state is in some doubt; see the notes after the results.", "structure": {"cell": {"a": 10.193, "c": 6.088}, "sites": [["La", "6c", 0.1406, 0.3738, 0], ["Fe", "2a", 0, 0, 0.2927], ["Al", "2b", "1/3", "2/3", 0.4209], ["S", "2b", "1/3", "2/3", 0.7849], ["S", "6c", 0.0871, 0.2284, 0.5481], ["S", "6c", 0.1014, 0.5815, 0.2764]], "relaxed_in": "r²SCAN", "starting_structure": "a calculated one from the Materials Project"}, "values": {"band_gap_eV": 2.64, "gap_type": "indirect", "valence_top_at": "M", "conduction_bottom_at": "L", "least_direct_gap_eV": 2.89, "least_direct_gap_at": "M"}, "ground_state": {"method": "r²SCAN", "program": "dft", "energy_above_hull_meV_per_atom": 0, "band_gap_eV": 0.78, "magnetic_order": "antiferromagnetic", "kind_of_order_is_decided_in_this_method": false}, "notes_on_the_results": {"notes": ["The remaining notes are on the crystal's structure and ground state.", "The magnetic order is undecided, since the states that were compared may fill their orbitals differently.", "A distortion to a lower symmetry strains the crystal by up to 0.6% and shifts atoms by up to 0.04 Å, which is averaged out in the structure that is given."]}, "run_times": {"this_property": ["HSE06 single point with band energies (24 atoms, 12 k-points, bands at 2 k-points, spin-polarised): 3.3 min on 16 vCPUs (AMD EPYC)."]}}